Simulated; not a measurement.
{"formula": "Li2TaO3", "space_group": "Immm", "property": "lattice thermal conductivity", "of": {"temperature_K": 300}, "method": {"name": "the phonons' Boltzmann equation by relaxation times, with three-phonon and isotope scattering but none by electrons, and wave-like tunnelling between branches, on forces from r²SCAN", "program": "The DFT code and phono3py 4.13, with our own scripts for the force constants", "known_error": "In our tests near 300 K, some in PBEsol, crystals that were too anharmonic for this method or had imaginary modes came out at 0.3 to 4 times the measured value."}, "notes": ["The crystal is taken as perfectly ordered, and any mixing of its elements on one kind of site, as in a solid solution, would usually lower the conductivity, and greatly if their masses differ widely.", "In r²SCAN the crystal has no gap, or one of under 0.1 eV. Heat that electrons carry, which is most of a good metal's, is left out, and so is their scattering of phonons. In our test, InAs, InSb and black phosphorus, whose calculated gaps are under 0.1 eV, came within 13% of their measured conductivities. Cu, TiC and θ-TaN came within 15% of the lattice's part in published calculations that have that scattering, but W was 4 times as high. Al was about 2 to 3.5 times as high as published even without it. TiN, HfN, TaC and NbC, which were checked for their high values, were 4 to 9 times as high as published lattice parts.", "An element's sites are numbered in the order in which the structure lists them.", "The supercells' electrons are smeared by 0.2 eV, which weakens any anomaly that comes from the Fermi surface.", "Wavevectors q are in the reciprocal axes of the conventional cell.", "The values leave out spin–orbit coupling."], "caution": "Some of these results are doubtful; see the notes after them.", "structure": {"cell": {"a": 2.863, "b": 3.998, "c": 9.543}, "sites": [["Li", "4i", 0, 0, 0.3101], ["Ta", "2a", 0, 0, 0], ["O", "2d", 0.5, 0, 0.5], ["O", "4j", 0.5, 0, 0.1607]], "relaxed_in": "r²SCAN", "starting_structure": "a calculated one from the Alexandria database"}, "values": {"conductivity_W_per_m_K": null}, "ground_state": {"method": "r²SCAN", "program": "dft", "energy_above_hull_meV_per_atom": 100, "magnetic_order": "none"}, "notes_on_the_results": {"notes": ["The conductivity isn't settled, since the fitted force constants give imaginary phonons, among them one of 201i cm⁻¹ at q = (5/13, 2/9, 1/5) (in the Brillouin zone of Immm), moving the atoms mostly along a, with 85% of its kinetic energy on Ta and 14% on O (14% on O2). That may be the fit's error or a real instability.", "With the imaginary modes simply left out, phono3py gives 28 W/(m K) at 300 K, as a mean over directions, with principal values from 6.5 to 58. That is by relaxation times and tunnelling, and without four-phonon scattering. It may be far off, and counts as no value. In our test in DFT, five real crystals with modes of up to 110i cm⁻¹ came out at 0.3 to 1.9 times their measured conductivities.", "A separate calculation of its harmonic spectrum, by frozen waves, found no imaginary mode at its own wavevectors."]}, "run_times": {"this_property": ["Drawing of randomly displaced supercells: 1 s on 4 vCPUs (AMD EPYC).", "r²SCAN single point, 128 runs: from 6 s (18 atoms, 135 k-points) to 22 s (30 atoms, 175 k-points) on 16 vCPUs (AMD EPYC), summing to 24 min.", "r²SCAN single point, 32 runs (18 atoms): from 15 s (90 k-points) to 23 s (100 k-points) on 4 vCPUs (AMD EPYC), summing to 10 min.", "phono3py, harmonic phonons, after a fit of force constants to given forces (6 atoms, 2,210 q-points): 10 s on 16 vCPUs (AMD EPYC).", "phono3py, phonon Boltzmann transport by relaxation times with three-phonon scattering, after a fit of force constants to given forces (6 atoms, 2,210 q-points): 2.7 min on 16 vCPUs (AMD EPYC).", "Together these used 7.8 vCPU-hours."]}}